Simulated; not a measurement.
{"formula": "Y6Ni2Te", "space_group": "Immm", "property": "relaxed structure and formation energy", "method": {"name": "r²SCAN", "program": "dft", "known_error": "On alloys and other crystals with few anions or none in our tests, it missed measured formation enthalpies by 0.05 eV per atom and volumes by 1.5% on average. Its competing phases and elements may have used any of our builds. Put on one zero, their energies agreed within 0.13 meV per atom in nine of ten, but about one magnetic run in fifty ended in another state."}, "notes": ["A learned potential took the relaxation's first steps, and DFT finished it. No distortion of lower symmetry was looked for, except any that an order of spins or orbitals brings, so the crystal may be unstable against one.", "The values with spin–orbit coupling rest on a further run, with no atom moved. All the others leave it out.", "The hull is built from a list of measured and predicted phases of these elements, in the same method. Most of those were relaxed by a learned potential and then loosely by DFT, which in a few left the potential's cell as it was.", "In our tests the cohesive energies of 22 transition metals missed by 0.4 eV per atom on average, and a compound carries its elements' errors in proportion.", "The states at the Fermi level are averaged over about 0.1 eV.", "A label such as Y1 counts that element's sites, in the structure's order.", "The formation energy is relative to hcp Y (ferromagnetic in r²SCAN, unlike the real metal; the moments lower that metal by about 40 meV per Y atom), ferromagnetic fcc Ni and trigonal Te.", "Our list of phases has no other structure of this formula, so none was compared."], "structure": {"cell": {"a": 9.303, "b": 9.902, "c": 10.25}, "sites": [["Y", "8l", 0, 0.291, 0.217], ["Y", "8m", 0.1886, 0, 0.1732], ["Y", "8n", 0.3018, 0.3218, 0], ["Ni", "4g", 0, 0.1359, 0], ["Ni", "4i", 0, 0, 0.3746], ["Te", "2b", 0, 0.5, 0.5], ["Te", "2d", 0.5, 0, 0.5]], "relaxed_in": "r²SCAN", "before_relaxation": {"source": "a calculated one from the Alexandria database", "space_group": "Immm", "cell": {"a": 9.285, "b": 9.845, "c": 10.329}, "sites": [["Y", "8l", 0, 0.2945, 0.2231], ["Y", "8m", 0.188, 0, 0.1742], ["Y", "8n", 0.2986, 0.3195, 0], ["Ni", "4g", 0, 0.1403, 0], ["Ni", "4i", 0, 0, 0.3761], ["Te", "2b", 0, 0.5, 0.5], ["Te", "2d", 0.5, 0, 0.5]]}}, "values": {"formation_energy_eV_per_atom": -0.44, "energy_above_hull_meV_per_atom": 99, "cohesive_energy_eV_per_atom": 4.47, "band_gap_eV": 0.0, "states_at_fermi_level_per_eV_per_atom": 0.78, "unenhanced_sommerfeld_coefficient_mJ_per_K2_per_mol_of_atoms": 1.85, "density_g_per_cm3": 5.48, "volume_Å3_per_atom": 26.23, "magnetic_order": "none", "formation_energy_with_spin_orbit_eV_per_atom": -0.439, "band_gap_with_spin_orbit_eV": 0.0, "states_at_fermi_level_with_spin_orbit_per_eV_per_atom": 0.79, "dimensions_of_bonding": 3, "is_polar": false, "nearest_neighbours_Å": {"Ni–Ni": 2.57, "Y–Ni": 2.7, "Y–Te": 3.04}, "neighbours": {"Y1": "2 Ni at 2.70 and 3.30 Å, 2 Te at 3.04 and 3.56 Å and 6 Y (2 at 3.40, 2 at 3.60 and 2 at 3.61 Å)", "Y2": "3 Ni (1 at 2.71 and 2 at 2.84 Å), 1 Te at 3.40 Å and 4 Y (2 at 3.40, 1 at 3.51 and 1 at 3.55 Å)", "Y3": "3 Ni (2 at 2.86 and 1 at 3.36 Å, the nearest two 53° apart), 2 Te at 3.32 and 3.68 Å and 10 Y at 3.53 to 3.80 Å", "Ni1 and Ni2": "1 Ni at 2.57 to 2.69 Å and 8 Y (6 at 2.70 to 2.86 and 2 at 3.30 to 3.36 Å)", "Te1": "12 Y (4 at 3.40, 4 at 3.56 and 4 at 3.68 Å) [TeY₁₂ icosahedron]", "Te2": "8 Y (4 at 3.04 and 4 at 3.32 Å) [distorted TeY₈ cube]"}, "lowest_mixture_of_other_formulas": [{"formula": "Y7Ni2Te2", "space_group": "Imm2", "share_of_atoms": 0.611, "formation_energy_eV_per_atom": -0.736, "structure_is_by_analogy": true}, {"formula": "Y3Ni", "space_group": "Pnma", "share_of_atoms": 0.333, "formation_energy_eV_per_atom": -0.206, "structure_is_from": "the Materials Project"}, {"formula": "YNi", "space_group": "Pnma", "share_of_atoms": 0.056, "formation_energy_eV_per_atom": -0.374, "structure_is_from": "the Materials Project"}], "energy_above_that_mixture_meV_per_atom": 99}, "notes_on_the_results": {"notes": ["No lower state came from starting with parallel or opposed spins."]}, "run_times": {"relaxation_and_ground_state": ["The learned potential PET-OMat, first guess at the structure, which DFT may not use (18 atoms): 8 s on 4 vCPUs (Intel Xeon).", "r²SCAN single point, 2 runs (18 atoms): 46 s (96 k-points, light settings) and 92 s (3×3×3 k-mesh, spin-polarised) on 4 vCPUs (Intel Xeon).", "r²SCAN single point, 9 runs (18 atoms): from 17 s (192 k-points) to 3.0 min (96 k-points, spin-polarised, light settings) on 16 vCPUs (Intel Xeon), summing to 8.9 min.", "r²SCAN relaxation (18 atoms, 96 k-points, 5 steps): 27 s on 16 vCPUs (Intel Xeon).", "r²SCAN single point with band energies (18 atoms, 96 k-points, bands at 107 k-points): 40 s on 16 vCPUs (Intel Xeon).", "r²SCAN single point with density of states (18 atoms, 45 k-points, 360-point k-mesh for the density of states): 12 s on 16 vCPUs (Intel Xeon).", "r²SCAN+SOC single point with density of states (18 atoms, 45 k-points, 360-point k-mesh for the density of states): 58 s on 16 vCPUs (Intel Xeon).", "Together these used 3.1 vCPU-hours."]}}